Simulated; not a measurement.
{"formula": "Tl4CdI6", "space_group": "P4/mnc", "property": "orbital make-up of the electronic states", "method": {"name": "r²SCAN+rVV10, with Löwdin's projections of the states", "program": "our DFT code", "known_error": "In our tests on 61 crystals, our DFT code and VASP agreed within 0.05 eV on a centre and 1 point on a share nine times in ten, but another choice of orbitals often changes a share by 10 to 60% of itself, and typically moves a centre by 0.1 eV, or by 0.3 for an early metal's d and 0.7 for a metal's p."}, "notes": ["Our DFT code projects the states on free atoms' orbitals, made orthogonal by Löwdin's method, and our own script averages over energy, so counts and shares are approximate.", "A shell's centre is the mean energy of the middle 80% of its filled states, over all its element's atoms, and its marks are the means around their 10% and 90% points. Its count includes its share of the bonds, so a formally empty shell has one too.", "In our tests against measurement (in arXiv:1505.05245 and arXiv:2007.11150), r²SCAN put the d states of Zn and Cd 1.6 to 3.2 eV too high.", "Energies are from the valence-band top, and states are counted down to −17 eV. A shell may have gaps between its marks, so its centre is a mean and needn't be a level. Weight in a distant band can pull a mark far out, and the centre too.", "The shares of the highest filled and the lowest empty state are means over any states that are degenerate with them. Those within 0.3 eV can differ, since a flatter band nearby can outweigh that state.", "These states are calculated without spin–orbit coupling, which would split I 5p and Tl 6p.", "The remaining notes are on the crystal's structure and ground state.", "Without spin–orbit coupling, the gap in r²SCAN+rVV10 of a halide of Tl or Pb is typically about 10% too narrow.", "With spin–orbit coupling a gap in r²SCAN+rVV10 is usually too narrow, so it needn't be nearer the real one than the gap without."], "caution": "Some of these results are doubtful; see the notes after them.", "structure": {"cell": {"a": 9.102, "c": 9.706}, "sites": [["Tl", "8g", 0.1457, 0.6457, 0.25], ["Cd", "2a", 0, 0, 0], ["I", "4e", 0, 0, 0.2933], ["I", "8h", 0.1417, 0.3122, 0]], "relaxed_in": "r²SCAN+rVV10", "starting_structure": "a measured one from the Crystallography Open Database"}, "values": {"filled_shells": {"Tl 6s": {"electrons_per_atom": 1.9, "centre_eV": -4.1, "lower_mark_eV": -5.3, "upper_mark_eV": -0.7}, "Tl 6p": {"electrons_per_atom": 1.0, "centre_eV": null, "lower_mark_eV": null, "upper_mark_eV": -1.0}, "Cd 4d": {"electrons_per_atom": 10.0, "centre_eV": -8.0, "lower_mark_eV": -8.0, "upper_mark_eV": -8.0}, "I 5p": {"electrons_per_atom": 5.3, "centre_eV": -1.5, "lower_mark_eV": -3.6, "upper_mark_eV": -0.5}}, "shares_within_0.3_eV_of_the_valence_band_top_percent": {"I 5p": 75, "Tl 6s": 21, "Tl 6p": 3, "the rest": 1}, "shares_within_0.3_eV_of_the_conduction_band_bottom_percent": {"Tl 6p": 37, "I 5p": 17, "Tl 6s": 2, "the rest": 44}, "shares_of_the_highest_filled_state_percent": {"I 5p": 73, "Tl 6s": 24, "Tl 6p": 3}, "shares_of_the_lowest_empty_state_percent": {"Tl 6p": 79, "Tl 6s": 4, "I 5p": 3, "the rest": 15}}, "ground_state": {"method": "r²SCAN+rVV10", "program": "our DFT code", "energy_above_hull_meV_per_atom": 0, "magnetic_order": "none"}, "notes_on_the_results": {"notes": ["Part of Tl 6p lies far down, among the s bands, which pull its lower mark down to −12.0 eV, and can pull its centre too, which comes out at −3.75 eV, so neither is given as a value.", "The rest of the states lies in shells that aren't named, such as most elements' outer s, or in no orbital, as between the atoms. At the conduction-band bottom it is so large that the named shells are a poor description. Most metals' empty p shells aren't projected on, so their neighbours' counts and shares take in part of that weight.", "The remaining notes are on the crystal's structure and ground state.", "The ground state's band edges weren't searched for again with spin–orbit coupling, so its gap with that may be too wide."]}, "run_times": {"this_property": ["Our DFT code, r²SCAN+rVV10 single point with density of states (22 atoms, 3×3×3 k-mesh, 6×6×6 k-mesh for the density of states): 61 s on 16 vCPUs (AMD EPYC)."]}}